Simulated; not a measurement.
{"formula": "Cu3AlTe4", "space_group": "P-43m", "property": "Bader charges", "method": {"name": "r²SCAN, with Bader's analysis of the density", "program": "our DFT code", "known_error": "In our tests on over 100 crystals, our DFT code's and VASP's mean charges of an element differed by 0.01 e in the median, and by about 0.3 e at most, in perchlorates, where our DFT code's match a calculation with all the electrons."}, "notes": ["A Bader charge is not an oxidation state: in a salt it's usually smaller, and in an alloy it also counts how the atoms share the space.", "Our own script averages the atoms' charges, and gives any maximum of the density on a bond between two like atoms of a non-metal or metalloid to those atoms.", "Electrons between the atoms, as in an electride, count as an atom's unless the density has a maximum there.", "The values leave out spin–orbit coupling."], "structure": {"cell": {"a": 5.829}, "sites": [["Cu", "3c", 0, 0.5, 0.5], ["Al", "1b", 0.5, 0.5, 0.5], ["Te", "4e", 0.2345, 0.2345, 0.2345]], "relaxed_in": "r²SCAN", "starting_structure": "a calculated one from the Alexandria database"}, "values": {"mean_charges_e": {"Cu": 0.16, "Al": 1.97, "Te": -0.61}, "mean_basin_volumes_Å3": {"Cu": 15.8, "Al": 7.6, "Te": 35.8}}, "ground_state": {"method": "r²SCAN", "program": "our DFT code", "energy_above_hull_meV_per_atom": 56, "magnetic_order": "none"}, "notes_on_the_results": {"notes": ["The remaining notes are on the crystal's structure and ground state.", "Another structure of this formula, one built by analogy with a form of Cu₃AlSe₄, in space group I-42m, lies 44 meV per atom below the crystal."]}, "run_times": {"this_property": ["Our DFT code, r²SCAN single point with Bader charges (8 atoms, 500 k-points): 30 s on 4 vCPUs (Intel Xeon)."]}}